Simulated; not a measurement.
{"formula": "Ba3Cu2Zn2P4", "space_group": "P-3m1", "property": "band gap", "method": {"name": "HSE06, without phonons or spin–orbit coupling, but for the values that name the coupling", "program": "dft", "known_error": "In our tests on 80 compounds of Cu or Ag, HSE06 missed the measured gap by 0.35 eV on average, and was usually too narrow."}, "notes": ["HSE06's band edges were sought on its k-mesh, at points where the ground state's bands lie at or near their edges, and where its own levels pointed to a narrower gap. So a place that symmetry doesn't fix is usually taken from those bands, and is only rough.", "The change that spin–orbit coupling makes to the gap is from HSE06 made self-consistent with it.", "Coordinates of k are in the reciprocal axes of the conventional cell."], "caution": "The crystal's structure or ground state is in some doubt; see the notes after the results.", "values": {"band_gap_eV": 0.3, "gap_type": "indirect", "valence_top_at": "Γ", "conduction_bottom_at": "L", "least_direct_gap_eV": 0.76, "least_direct_gap_at": "near k = (0, 0, 0.16)", "band_gap_with_spin_orbit_eV": 0.29, "least_direct_gap_with_spin_orbit_eV": 0.75}, "structure": {"cell": {"a": 4.171, "c": 16.635}, "sites": [["Ba", "1a", 0, 0, 0], ["Ba", "2c", 0, 0, 0.2772], ["Cu", "2d", "1/3", "2/3", 0.1389], ["Zn", "2d", "1/3", "2/3", 0.5554], ["P", "2d", "1/3", "2/3", 0.4054], ["P", "2d", "1/3", "2/3", 0.8615]], "relaxed_in": "r²SCAN", "starting_structure": "a calculated one from the Open Quantum Materials Database"}, "ground_state": {"method": "r²SCAN", "program": "dft", "energy_above_hull_meV_per_atom": 20, "band_gap_eV": 0.0, "magnetic_order": "none"}, "notes_on_the_results": {"notes": ["The remaining notes are on the crystal's structure and ground state.", "The ground state's bands, in r²SCAN, touch or overlap only slightly, and that functional can close a real gap."]}, "run_times": {"this_property": ["HSE06 single point with band energies, 11 runs (11 atoms): from 22 s (36 k-points, bands at 7 k-points) to 51 s (98 k-points, bands at 9 k-points) on 16 vCPUs (AMD EPYC), summing to 6.4 min.", "r²SCAN+SOC single point with band energies (11 atoms, 144 k-points, with a search for the band edges over many further k-points): 23 s on 16 vCPUs (AMD EPYC).", "HSE06+SOC single point with band energies, 3 runs (11 atoms, 36 k-points): from 2.7 min (bands at 2 k-points) to 3.3 min (bands at 6 k-points) on 16 vCPUs (AMD EPYC), summing to 9.1 min.", "Together these used 4.3 vCPU-hours."]}}